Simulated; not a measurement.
{"formula": "Ni2IrSi", "space_group": "Fmmm", "property": "orbital make-up of the electronic states", "method": {"name": "r²SCAN, with Löwdin's projections of the states", "program": "our DFT code", "known_error": "In our tests on 61 crystals, our DFT code and VASP agreed within 0.05 eV on a centre and 1 point on a share nine times in ten, but another choice of orbitals often changes a share by 10 to 60% of itself, and typically moves a centre by 0.1 eV, or by 0.3 for an early metal's d and 0.7 for a metal's p."}, "notes": ["Our DFT code projects the states on free atoms' orbitals, made orthogonal by Löwdin's method, and our own script averages over energy, so counts and shares are approximate.", "A shell's centre is the mean energy of the middle 80% of its filled states, over all its element's atoms, and its marks are the means around their 10% and 90% points. Its count includes its share of the bonds, so a formally empty shell has one too.", "Energies are from the Fermi level, and states are counted down to −12 eV, or −17 for Si 3p. A shell may have gaps between its marks, so its centre is a mean and needn't be a level. Weight in a distant band can pull a mark far out, and the centre too.", "Densities of states are of both spins, and are converged to about 5%, except beside narrow peaks and in dips. Those at the Fermi level are averaged over about 0.1 eV, so beside a steep edge they take in its tail.", "The rest of the states lies in shells that aren't named, such as most elements' outer s, or in no orbital, as between the atoms. Most metals' empty p shells aren't projected on, so their neighbours' counts and shares take in part of that weight.", "These states are calculated without spin–orbit coupling, which would split Ir 5d."], "caution": "The crystal's structure or ground state is in some doubt; see the notes after the results.", "values": {"filled_shells": {"Ni 3d": {"electrons_per_atom": 8.8, "centre_eV": -2.2, "lower_mark_eV": -4.5, "upper_mark_eV": -0.8}, "Ir 5d": {"electrons_per_atom": 8.1, "centre_eV": -3.73, "lower_mark_eV": -6.5, "upper_mark_eV": -0.9}, "Si 3p": {"electrons_per_atom": 2.9, "centre_eV": -5.32, "lower_mark_eV": -7.9, "upper_mark_eV": -2.2}}, "states_at_the_fermi_level_per_eV_per_atom": 0.57, "mean_states_per_eV_per_atom_in_ranges_from_the_fermi_level": {"−1.5 to 0 eV": 1.28, "−0.3 to 0 eV": 0.72, "0 to 0.3 eV": 0.53, "0 to 1.5 eV": 0.43}, "shares_at_the_fermi_level_percent": {"Ni 3d": 60, "Ir 5d": 29, "Si 3p": 5, "the rest": 6}, "states_at_the_fermi_level_per_eV_per_atom_of_its_element": {"Ni 3d": 0.68, "Ir 5d": 0.66, "Si 3p": 0.11}}, "structure": {"cell": {"a": 6.801, "b": 7.263, "c": 7.555}, "sites": [["Ni", "8f", 0.25, 0.25, 0.25], ["Ni", "8i", 0, 0, 0.2169], ["Ir", "8g", 0.2936, 0, 0], ["Si", "8h", 0, 0.2273, 0]], "relaxed_in": "r²SCAN", "starting_structure": "a calculated one from the Alexandria database"}, "ground_state": {"method": "r²SCAN", "program": "our DFT code", "energy_above_hull_meV_per_atom": 19, "magnetic_order": "ferromagnetic", "kind_of_order_is_decided_in_this_method": false}, "notes_on_the_results": {"notes": ["Within 1.5 eV of the Fermi level the density of states, per eV and atom and averaged over about 0.1 eV, is highest (2.23) at −1.35 eV. Within 1.5 eV of the Fermi level it is lowest (0.29) at +0.70 eV.", "The remaining notes are on the crystal's structure and ground state.", "The magnetic order is undecided, since the lowest states are too close to rank with confidence. DFT often gives a metal weak moments that the real one lacks, so this one's may not be real."]}, "run_times": {"this_property": ["Our DFT code, r²SCAN single point with density of states (8 atoms, 10×10×10 k-mesh, 17×17×17 k-mesh for the density of states, spin-polarised): 72 s on 16 vCPUs (AMD EPYC)."]}}